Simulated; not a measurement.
{"formula": "Zr2Ni4GaAl", "space_group": "P-3m1", "property": "relaxed structure and formation energy", "method": {"name": "r²SCAN", "program": "dft", "known_error": "On alloys and other crystals with few anions or none in our tests, it missed measured formation enthalpies by 0.05 eV per atom and volumes by 1.5% on average. Its competing phases and elements may have used any of our builds. Put on one zero, their energies agreed within 0.13 meV per atom in nine of ten, but about one magnetic run in fifty ended in another state."}, "notes": ["A learned potential took the relaxation's first steps, and DFT finished it. No distortion of lower symmetry was looked for, except any that an order of spins or orbitals brings, so the crystal may be unstable against one.", "The hull is built from a list of measured and predicted phases of these elements, in the same method. Most of those were relaxed by a learned potential and then loosely by DFT, which in a few left the potential's cell as it was.", "In our tests the cohesive energies of 22 transition metals missed by 0.4 eV per atom on average, and a compound carries its elements' errors in proportion.", "The states at the Fermi level are averaged over about 0.1 eV.", "A label such as Ni1 counts that element's sites, in the structure's order.", "Our list of phases has no other structure of this formula, so none was compared."], "structure": {"cell": {"a": 4.067, "c": 8.053}, "sites": [["Zr", "2d", "1/3", "2/3", 0.2495], ["Ni", "2d", "1/3", "2/3", 0.583], ["Ni", "2d", "1/3", "2/3", 0.9156], ["Ga", "1a", 0, 0, 0], ["Al", "1b", 0, 0, 0.5]], "relaxed_in": "r²SCAN", "before_relaxation": {"source": "a calculated one from the Open Quantum Materials Database", "space_group": "P-3m1", "cell": {"a": 4.098, "c": 8.073}, "sites": [["Zr", "2d", "1/3", "2/3", 0.2497], ["Ni", "2d", "1/3", "2/3", 0.5832], ["Ni", "2d", "1/3", "2/3", 0.9146], ["Ga", "1a", 0, 0, 0], ["Al", "1b", 0, 0, 0.5]]}}, "values": {"formation_energy_eV_per_atom": -0.622, "energy_above_hull_meV_per_atom": 0, "cohesive_energy_eV_per_atom": 5.18, "band_gap_eV": 0.0, "states_at_fermi_level_per_eV_per_atom": 0.68, "unenhanced_sommerfeld_coefficient_mJ_per_K2_per_mol_of_atoms": 1.6, "density_g_per_cm3": 7.4, "volume_Å3_per_atom": 14.42, "magnetic_order": "none", "dimensions_of_bonding": 3, "is_polar": false, "nearest_neighbours_Å": {"Ni–Al": 2.44, "Ni–Ga": 2.44, "Zr–Ni": 2.69}, "neighbours": {"Zr": "8 Ni (2 at 2.69, 3 at 2.70 and 3 at 2.71 Å), 3 Ga at 3.09 Å and 3 Al at 3.10 Å", "Ni1": "3 Al at 2.44 Å, 4 Ni (1 at 2.68 and 3 at 2.70 Å) and 4 Zr (1 at 2.69 and 3 at 2.71 Å)", "Ni2": "3 Ga at 2.44 Å, 4 Ni (1 at 2.68 and 3 at 2.71 Å) and 4 Zr (1 at 2.69 and 3 at 2.70 Å)", "Ga": "6 Ni at 2.44 Å and 6 Zr at 3.09 Å", "Al": "6 Ni at 2.44 Å and 6 Zr at 3.10 Å"}, "lowest_mixture_of_other_formulas": [{"formula": "Ni2ZrAl", "space_group": "P6_3/mmc", "share_of_atoms": 0.5, "formation_energy_eV_per_atom": -0.639, "structure_is_from": "OQMD"}, {"formula": "Ni2ZrGa", "space_group": "P6_3/mmc", "share_of_atoms": 0.5, "formation_energy_eV_per_atom": -0.606, "structure_is_from": "OQMD"}], "energy_above_that_mixture_meV_per_atom": 0}, "notes_on_the_results": {"notes": ["The formation energy is relative to ω-Zr (lower in r²SCAN than its usual form), ferromagnetic fcc Ni, α-Ga and fcc Al.", "The Ni₂ZrGa in the mixture lies 66 meV per atom below a measured form, which is in space group Fm-3m (COD 1522464).", "The relaxed crystal is itself among the listed phases, one from OQMD.", "No lower state came from starting with parallel or opposed spins."]}, "run_times": {"relaxation_and_ground_state": ["The learned potential PET-OMat, first guess at the structure, which DFT may not use (8 atoms): 8 s on 4 vCPUs (AMD EPYC).", "r²SCAN single point, 10 runs (8 atoms): from 9 s (375 k-points, light settings) to 19 s (882 k-points) on 4 vCPUs (AMD EPYC), summing to 2.2 min.", "r²SCAN single point, 2 runs (16 atoms, 225 k-points, spin-polarised, light settings): 10 to 12 s each on 16 vCPUs (AMD EPYC).", "r²SCAN relaxation, 2 runs (8 atoms): 7 s (405 k-points, 5 steps) and 11 s (882 k-points, 4 steps) on 16 vCPUs (AMD EPYC).", "r²SCAN single point with band energies (8 atoms, 450 k-points, bands at 202 k-points): 6 s on 16 vCPUs (AMD EPYC).", "Together these used 22 vCPU-minutes."]}}